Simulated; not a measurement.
{"formula": "Cs2ZnH4", "space_group": "Pnma", "property": "relaxed structure and formation energy", "method": {"name": "r²SCAN", "program": "dft", "known_error": "On compounds other than oxides and halides in our tests, it missed measured formation enthalpies by 0.06 eV per atom and volumes by 1.6% on average. Its competing phases and elements may have used one too. Put on one zero, their energies agreed within 0.13 meV per atom in nine of ten, but about one magnetic run in fifty ended in another state."}, "notes": ["A learned potential took the relaxation's first steps, and DFT finished it. No distortion of lower symmetry was looked for, except any that an order of spins or orbitals brings, so the crystal may be unstable against one.", "The hull is built from a list of measured and predicted phases of these elements, in the same method. Most of those were relaxed by a learned potential and then loosely by DFT, which in a few left the potential's cell as it was.", "The formation energy leaves out zero-point energy, which matters with so much hydrogen.", "A label such as Cs1 counts that element's sites, in the structure's order.", "The formation energy is relative to bcc Cs, hcp Zn and H₂ molecules.", "The gap in r²SCAN is typically 20 to 30% too narrow, by our tests."], "values": {"formation_energy_eV_per_atom": -0.343, "energy_above_hull_meV_per_atom": 0, "cohesive_energy_eV_per_atom": 2.08, "band_gap_eV": 4.35, "gap_is_direct": false, "least_direct_gap_eV": 4.39, "density_g_per_cm3": 3.72, "volume_Å3_per_atom": 21.36, "magnetic_order": "none", "dimensions_of_bonding": 3, "is_polar": false, "nearest_neighbours_Å": {"Zn–H": 1.65, "Cs–H": 3.09}, "neighbours": {"Cs1": "9 H at 3.09 to 3.31 Å", "Cs2": "11 H at 3.19 to 3.53 Å", "Zn": "4 H (3 at 1.65 and 1 at 1.66 Å) [ZnH₄ tetrahedron]", "H1": "1 Zn at 1.66 Å and 5 Cs at 3.11 to 3.48 Å", "H2": "1 Zn at 1.65 Å and 5 Cs at 3.15 to 3.53 Å", "H3": "1 Zn at 1.65 Å and 5 Cs at 3.09 to 3.39 Å"}, "shortest_distances_of_other_pairs_Å": {"Cs–Zn": 3.55}, "lowest_mixture_of_other_formulas": [{"formula": "Cs3ZnH5", "space_group": "I4/mcm", "share_of_atoms": 0.643, "formation_energy_eV_per_atom": -0.324, "structure_is_from": "the Materials Project"}, {"formula": "CsZnH3", "space_group": "P2_1/c", "share_of_atoms": 0.357, "formation_energy_eV_per_atom": -0.245, "structure_is_from": "Alexandria"}], "energy_above_that_mixture_meV_per_atom": -47}, "structure": {"cell": {"a": 8.596, "b": 6.292, "c": 11.057}, "sites": [["Cs", "4c", 0.0169, 0.25, 0.1841], ["Cs", "4c", 0.3408, 0.25, 0.9042], ["Zn", "4c", 0.2539, 0.25, 0.5846], ["H", "4c", 0.194, 0.25, 0.4423], ["H", "4c", 0.4452, 0.25, 0.5952], ["H", "8d", 0.184, 0.0356, 0.6512]], "relaxed_in": "r²SCAN", "before_relaxation": {"source": "a calculated one from the Materials Project", "space_group": "Pnma", "cell": {"a": 8.696, "b": 6.375, "c": 11.141}, "sites": [["Cs", "4c", 0.0127, 0.25, 0.1886], ["Cs", "4c", 0.3381, 0.25, 0.9066], ["Zn", "4c", 0.2567, 0.25, 0.5844], ["H", "4c", 0.1964, 0.25, 0.4409], ["H", "4c", 0.4481, 0.25, 0.5939], ["H", "8d", 0.1862, 0.0355, 0.6518]]}}, "notes_on_the_results": {"notes": ["Learned potentials relaxed some other structures of this formula and put them higher, and DFT didn't calculate them. The nearest is in space group I4/mmm, and is estimated to lie about 165 meV per atom higher.", "The relaxed crystal is itself among the listed phases, one from the Materials Project, and the Materials Project or the COD lists a sample in its space group.", "No moments survive from a start with parallel spins.", "The band gap is indirect, from Γ to a point near k = (0.22, 0, 0). At their nearest, the two edges' k-points lie 0.16 Å⁻¹ apart. The least direct gap lies at a point near k = (0.17, 0, 0). Here k is in the reciprocal axes of the conventional cell."]}, "run_times": {"relaxation_and_ground_state": ["r²SCAN single point (28 atoms, 16 k-points, spin-polarised): 23 s on 4 vCPUs (AMD EPYC).", "r²SCAN single point (28 atoms, 72 k-points): 11 s on 16 vCPUs (AMD EPYC).", "r²SCAN relaxation (28 atoms, 16 k-points, 4 steps): 9 s on 16 vCPUs (AMD EPYC).", "r²SCAN single point with band energies, 2 runs (28 atoms, 16 k-points): 10 s (bands at 29 k-points) and 13 s (bands at 55 k-points) on 16 vCPUs (AMD EPYC).", "Together these used 13 vCPU-minutes."]}}